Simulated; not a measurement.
{"material": "amorphous SiO₂/largely crystalline HfO₂ with an oxide layer of 50% In and 50% Ti", "family": "dipole layers between amorphous silica and largely crystalline hafnia", "design": {"dopant": "In", "codopant": "Ti", "share": 50}, "added_cations_1e14_per_cm2": {"In": 3.63, "Ti": 3.63}, "method": "Learned potentials made this structure. NEP89 quenched the two films, and PET-MAD relaxed them, and then, with every mass set to 25 u, melted the middle of the stack at 5000 K, held it at 3200 K for 4.5 ps, cooled it to 1400 K in 9 ps and then to 100 K, and relaxed it. r²SCAN at 500 eV (PAW, Γ point, dipole correction) then relaxed it for up to 12 steps, towards 0.12 eV/Å. Atoms tagged 0 stayed where the potentials put them, and those tagged 2 moved as one body. The undoped stacks' and crystalline oxides' values were calculated beforehand in the DFT code, with the same PAW files. A threshold shift is the vacuum step of a blank, which is the same stack with a layer of HfO₂, less this stack's.", "check_against_measurements": "This method missed its check: for six elements, differences between mean shifts were 0.32 V off, where 0.25 was allowed and predicting no change gives 0.44. That supports a large change's direction, and not its size. The other quantities are unchecked. No measured shift was compared for In. Measured with Ti alone, in other stacks: about +0.25 V for 1 nm of its oxide (Maeng et al., Applied Physics Letters 96, 082905, 2010).", "limits": "There is no silicon channel, gate metal or fixed charge, and the layer was put at the interface by hand. The potentials have no explicit long-range electrostatics. PET-MAD's energies favour large dipoles more than r²SCAN's do, so it probably exaggerates differences between layers. The slab's free faces can set its gap. The melt's height is fixed by an assumed volume for each oxide, which the added thickness mostly repeats.", "note": "This is one small glass. Its step scatters from glass to glass by 0.6 to 1.2 V, depending on the layer, so only the mean of many is a prediction. A state's shares are as the DFT code divides it among the atoms, and another division would give other shares.", "zero_of_the_shifts": "The blank only adds HfO₂ to HfO₂, which should shift nothing, yet its vacuum step lies 0.26 ± 0.05 V from that of the stack with no layer, for an unknown cause. So the zero of these shifts is unsure by about that much, and those from the blank were mostly more negative than the measured ones. This layer's mean shift is negative from the blank and positive from the stack with no layer, so the calculation doesn't show which way it moves a threshold.", "threshold_shift_of_all_cells_V": {"mean": -0.048, "standard_error": 0.059, "cells": 126, "mean_from_the_stack_with_no_layer": 0.223}, "r2SCAN": {"vacuum_step_hafnia_less_silica_eV": -1.499, "slab_gap_eV": 3.121, "highest_filled_state_shares": {"O": 0.95, "Si": 0.0, "Hf": 0.04, "In": 0.0, "Ti": 0.01}, "lowest_empty_state_shares": {"O": 0.21, "Si": 0.0, "Hf": 0.03, "In": 0.01, "Ti": 0.75}, "threshold_shift_V": -0.176, "largest_force_left_eV_per_angstrom": 0.117, "dopants": {"In": {"effective_coordination_number": 4.2, "oxygen_bond_angstrom": 2.08, "share_of_its_oxygens_on_Si": 0.6, "share_of_its_oxygens_on_Hf": 0.33}, "Ti": {"effective_coordination_number": 4.55, "oxygen_bond_angstrom": 1.889, "share_of_its_oxygens_on_Si": 0.12, "share_of_its_oxygens_on_Hf": 0.71}}, "Si_O_Si_bridges": 43, "oxygens_on_one_Si": 10, "O_O_bonds": 0}, "structure_from_the_learned_potentials": {"cell_angstrom": [10.5, 10.5, 29.0], "elements": "O O O Si O O O Si Si Si O O O O Si O O O O O O O O O O Si Si O O O Si Si O Si O O Si O O O Si Si Si O Si O O Si O O O O O O O O Si O Si O O Si Si O Si O Si Si O Si O O O Hf O O Hf O O Hf O O O Hf O O Hf Hf Hf O O Hf Hf O O O Hf Hf O O O O O O O Hf O Hf Hf Hf O O O O O O O Hf O O Hf O O Hf O Hf O O O Hf Hf O Hf O O O O O O O O Hf Hf O In Ti O In O O O O O Ti O Ti O O O O O Ti In O In O", "tags": "1001110110101101100000101001101011100010000010100111001000101100001101112212211111121222211122112122221221111212122211112211211111112121122221211111111111111111111111", "positions_angstrom": [[9.486, 3.012, 15.072], [8.244, 7.063, 5.082], [1.873, 1.411, 6.901], [6.286, 3.588, 11.512], [4.975, 3.312, 12.444], [2.313, 6.315, 10.087], [1.326, 9.439, 7.17], [6.935, 6.463, 10.517], [9.909, 2.662, 9.525], [7.905, 9.722, 8.378], [1.071, 4.558, 15.234], [9.821, 8.393, 6.36], [8.254, 8.209, 13.812], [3.488, 3.924, 10.424], [4.308, 3.884, 6.291], [2.201, 0.843, 11.509], [5.891, 3.158, 9.97], [9.495, 9.501, 8.707], [7.973, 9.884, 5.167], [5.726, 4.216, 5.567], [7.394, 2.097, 5.434], [3.8, 10.243, 7.396], [2.212, 3.173, 12.571], [7.485, 3.846, 7.484], [7.245, 5.883, 9.051], [7.238, 3.66, 5.871], [0.405, 1.994, 6.651], [0.818, 2.756, 10.313], [8.24, 7.249, 11.023], [1.698, 5.361, 7.637], [5.898, 9.187, 10.661], [2.68, 9.256, 8.018], [6.586, 5.202, 11.498], [3.059, 10.105, 10.927], [8.979, 1.597, 10.363], [7.784, 0.582, 7.497], [1.443, 4.853, 6.107], [3.001, 4.612, 5.596], [7.553, 2.762, 12.134], [8.394, 4.509, 5.092], [8.338, 4.94, 8.342], [3.43, 1.327, 7.291], [1.965, 6.646, 8.576], [0.536, 7.417, 8.634], [7.425, 9.574, 13.417], [4.382, 4.26, 7.894], [9.236, 4.149, 9.446], [0.031, 8.687, 7.763], [7.431, 8.528, 7.339], [2.319, 9.594, 9.588], [4.637, 10.2, 10.49], [6.263, 9.293, 12.259], [0.649, 3.451, 6.014], [0.347, 5.81, 5.304], [7.053, 9.784, 9.727], [4.195, 2.248, 6.204], [9.213, 5.822, 5.619], [9.158, 5.789, 7.246], [9.919, 4.586, 15.006], [9.852, 1.128, 5.77], [3.194, 9.029, 12.17], [1.257, 2.16, 11.758], [8.248, 0.815, 5.943], [3.086, 7.684, 7.958], [8.273, 8.459, 5.924], [10.147, 2.132, 8.046], [3.529, 4.012, 12.06], [4.415, 3.331, 9.248], [3.798, 1.894, 8.763], [8.752, 1.667, 11.979], [8.336, 0.308, 12.816], [5.711, 7.582, 10.411], [9.21, 1.093, 21.642], [5.286, 9.93, 22.343], [5.822, 2.781, 19.922], [4.012, 2.787, 23.54], [5.486, 6.25, 22.03], [8.418, 2.724, 18.686], [4.961, 9.494, 20.14], [3.133, 4.914, 19.661], [3.844, 0.496, 15.074], [7.545, 5.777, 18.723], [2.094, 9.708, 20.208], [2.906, 7.813, 23.287], [10.178, 6.015, 19.684], [1.118, 4.463, 21.847], [5.38, 2.717, 22.0], [7.84, 1.05, 23.178], [0.448, 6.46, 21.83], [1.999, 9.581, 16.37], [3.197, 8.061, 14.647], [5.122, 2.372, 18.048], [2.666, 4.466, 23.15], [3.467, 9.768, 23.735], [8.861, 3.865, 21.28], [7.223, 6.859, 21.059], [0.047, 2.661, 22.107], [2.537, 1.113, 19.764], [6.085, 8.199, 22.832], [6.934, 6.038, 23.527], [3.872, 4.37, 21.504], [6.4, 4.436, 21.623], [3.894, 0.599, 18.177], [8.8, 9.572, 23.14], [1.211, 8.408, 22.377], [8.432, 7.415, 19.478], [10.092, 10.274, 19.45], [0.357, 9.46, 17.655], [7.435, 4.009, 19.676], [8.061, 7.672, 22.702], [6.351, 0.877, 17.678], [9.208, 2.72, 23.66], [10.282, 2.012, 12.542], [1.535, 2.796, 23.712], [1.636, 6.222, 23.591], [1.19, 0.804, 22.172], [3.581, 2.759, 16.661], [5.907, 9.595, 18.37], [1.139, 7.046, 15.927], [4.724, 6.112, 19.445], [10.297, 9.9, 21.578], [3.939, 7.84, 21.628], [4.254, 8.317, 17.904], [0.345, 6.041, 17.786], [6.223, 0.107, 23.918], [3.029, 7.338, 16.567], [9.517, 7.992, 21.193], [1.474, 0.883, 18.065], [1.462, 1.975, 15.704], [3.243, 8.225, 19.728], [10.13, 1.849, 18.588], [9.843, 0.771, 16.816], [7.972, 4.364, 23.025], [7.524, 9.133, 19.354], [6.503, 0.989, 21.613], [6.753, 7.7, 17.17], [9.358, 5.61, 16.22], [6.733, 2.803, 23.508], [9.364, 6.096, 23.038], [3.889, 0.991, 21.664], [4.091, 6.078, 23.549], [1.098, 8.712, 14.611], [2.765, 1.187, 23.311], [0.622, 0.072, 14.082], [2.509, 7.027, 11.94], [5.746, 6.063, 17.743], [9.61, 7.761, 17.851], [4.544, 9.464, 13.96], [5.951, 4.214, 17.762], [0.482, 3.668, 17.739], [9.412, 5.175, 13.609], [4.606, 6.098, 16.382], [3.344, 2.953, 19.266], [1.902, 3.66, 16.565], [9.943, 8.997, 15.76], [10.349, 1.355, 15.13], [2.181, 6.463, 20.491], [0.842, 2.274, 20.172], [3.497, 5.472, 12.694], [1.666, 7.818, 18.278], [0.744, 7.655, 12.869], [2.894, 0.845, 16.49], [8.424, 7.629, 15.973], [6.463, 9.838, 14.672], [9.372, 6.872, 12.588], [2.38, 5.357, 17.703]]}, "structure_after_r2SCAN": {"cell_angstrom": [10.5, 10.5, 29.0], "elements": "O O O Si O O O Si Si Si O O O O Si O O O O O O O O O O Si Si O O O Si Si O Si O O Si O O O Si Si Si O Si O O Si O O O O O O O O Si O Si O O Si Si O Si O Si Si O Si O O O Hf O O Hf O O Hf O O O Hf O O Hf Hf Hf O O Hf Hf O O O Hf Hf O O O O O O O Hf O Hf Hf Hf O O O O O O O Hf O O Hf O O Hf O Hf O O O Hf Hf O Hf O O O O O O O O Hf Hf O In Ti O In O O O O O Ti O Ti O O O O O Ti In O In O", "tags": "1001110110101101100000101001101011100010000010100111001000101100001101112212211111121222211122112122221221111212122211112211211111112121122221211111111111111111111111", "positions_angstrom": [[9.691, 3.216, 15.031], [8.244, 7.063, 5.082], [1.873, 1.411, 6.901], [6.299, 3.623, 11.499], [4.991, 3.36, 12.437], [2.305, 6.337, 10.098], [1.326, 9.439, 7.17], [6.943, 6.493, 10.505], [9.935, 2.699, 9.511], [7.905, 9.722, 8.378], [1.244, 4.817, 15.201], [9.821, 8.393, 6.36], [8.338, 8.3, 13.736], [3.507, 3.951, 10.412], [4.308, 3.884, 6.291], [2.242, 0.928, 11.438], [5.899, 3.162, 9.966], [9.495, 9.501, 8.707], [7.973, 9.884, 5.167], [5.726, 4.216, 5.567], [7.394, 2.097, 5.434], [3.8, 10.243, 7.396], [2.232, 3.232, 12.56], [7.485, 3.846, 7.484], [7.248, 5.897, 9.042], [7.238, 3.66, 5.871], [0.405, 1.994, 6.651], [0.849, 2.826, 10.279], [8.234, 7.316, 10.98], [1.698, 5.361, 7.637], [5.909, 9.212, 10.663], [2.68, 9.256, 8.018], [6.598, 5.232, 11.479], [3.085, 10.164, 10.905], [9.004, 1.634, 10.33], [7.784, 0.582, 7.497], [1.443, 4.853, 6.107], [3.001, 4.612, 5.596], [7.572, 2.805, 12.114], [8.394, 4.509, 5.092], [8.338, 4.94, 8.342], [3.43, 1.327, 7.291], [1.965, 6.646, 8.576], [0.536, 7.417, 8.634], [7.49, 9.653, 13.371], [4.382, 4.26, 7.894], [9.247, 4.175, 9.442], [0.031, 8.687, 7.763], [7.431, 8.528, 7.339], [2.337, 9.608, 9.587], [4.663, 10.234, 10.468], [6.281, 9.356, 12.257], [0.649, 3.451, 6.014], [0.347, 5.81, 5.304], [7.07, 9.793, 9.73], [4.195, 2.248, 6.204], [9.213, 5.822, 5.619], [9.158, 5.789, 7.246], [10.096, 4.792, 14.934], [9.852, 1.128, 5.77], [3.225, 9.129, 12.179], [1.287, 2.228, 11.723], [8.248, 0.815, 5.943], [3.086, 7.684, 7.958], [8.273, 8.459, 5.924], [10.147, 2.132, 8.046], [3.551, 4.064, 12.048], [4.425, 3.332, 9.246], [3.798, 1.894, 8.763], [8.783, 1.729, 11.936], [8.396, 0.351, 12.726], [5.706, 7.608, 10.426], [9.404, 1.426, 21.602], [5.48, 10.263, 22.303], [6.017, 3.093, 19.865], [4.206, 3.12, 23.501], [5.679, 6.584, 21.99], [8.626, 3.038, 18.667], [5.183, 9.787, 20.067], [3.29, 5.232, 19.632], [4.016, 0.691, 15.063], [7.736, 6.099, 18.701], [2.31, 10.04, 20.197], [3.099, 8.146, 23.247], [10.383, 6.314, 19.648], [1.312, 4.796, 21.808], [5.573, 3.05, 21.96], [8.033, 1.384, 23.139], [0.642, 6.792, 21.79], [2.112, 9.847, 16.32], [3.281, 8.235, 14.636], [5.329, 2.681, 17.987], [2.859, 4.799, 23.11], [3.66, 10.101, 23.696], [9.049, 4.192, 21.245], [7.402, 7.208, 21.017], [0.241, 2.994, 22.067], [2.731, 1.439, 19.718], [6.279, 8.532, 22.792], [7.128, 6.371, 23.488], [4.066, 4.703, 21.465], [6.594, 4.769, 21.584], [4.083, 0.898, 18.154], [8.993, 9.904, 23.101], [1.405, 8.741, 22.338], [8.648, 7.714, 19.461], [10.282, 10.534, 19.43], [0.501, 9.698, 17.603], [7.626, 4.32, 19.631], [8.254, 8.005, 22.662], [6.521, 1.175, 17.585], [9.402, 3.053, 23.62], [10.304, 2.095, 12.486], [1.728, 3.129, 23.673], [1.83, 6.555, 23.552], [1.383, 1.137, 22.132], [3.751, 3.024, 16.622], [6.057, 9.881, 18.253], [1.226, 7.333, 15.955], [4.884, 6.386, 19.342], [10.491, 10.234, 21.539], [4.133, 8.173, 21.589], [4.375, 8.645, 17.832], [0.473, 6.284, 17.713], [6.417, 0.44, 23.878], [3.15, 7.592, 16.574], [9.706, 8.324, 21.16], [1.654, 1.148, 18.043], [1.633, 2.217, 15.684], [3.421, 8.552, 19.692], [10.304, 2.102, 18.567], [10.007, 1.008, 16.809], [8.166, 4.697, 22.986], [7.71, 9.384, 19.146], [6.696, 1.322, 21.574], [6.837, 7.918, 16.998], [9.49, 5.816, 16.124], [6.927, 3.136, 23.469], [9.558, 6.429, 22.998], [4.083, 1.324, 21.625], [4.284, 6.412, 23.51], [1.208, 8.944, 14.555], [2.959, 1.52, 23.271], [0.842, 0.331, 14.032], [2.565, 7.115, 11.933], [5.935, 6.316, 17.652], [9.749, 8.001, 17.763], [4.641, 9.614, 13.957], [6.223, 4.476, 17.67], [0.647, 3.91, 17.687], [9.648, 5.317, 13.497], [4.685, 6.311, 16.389], [3.534, 3.277, 19.216], [2.073, 3.91, 16.529], [10.039, 9.274, 15.662], [10.518, 1.555, 15.122], [2.391, 6.799, 20.496], [1.018, 2.584, 20.128], [3.531, 5.534, 12.661], [1.815, 8.117, 18.28], [0.821, 7.828, 12.853], [3.064, 1.092, 16.472], [8.564, 7.836, 15.897], [6.579, 9.967, 14.645], [9.474, 7.01, 12.479], [2.49, 5.643, 17.693]]}, "run_times": ["melt and quench of 2 cells with the learned potential PET-MAD, 64 runs (166 atoms): 2,006 to 6,057 s each on 4 vCPUs (AMD EPYC, Intel Xeon).", "r²SCAN relaxation, 127 runs (166 atoms): 87 to 971 s each on 16 vCPUs (AMD EPYC, Intel Xeon).", "HSE06 single point, 4 runs (166 atoms): 554 to 1,938 s each on 16 vCPUs (AMD EPYC, Intel Xeon)."]}